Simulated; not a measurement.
{"formula": "(H3O)LiSO4", "space_group": "Pna2_1", "property": "point defect", "of": {"defect": "Li vacancy"}, "method": {"name": "r²SCAN supercell at one k-point, searched from several starting structures in PBEsol, corrected for its size, and set against HSE06's band edges", "program": "VASP 6.6.1, with our DFT code for the band edges and the permittivity, and pydefect 0.10.1 for the correction"}, "notes": ["Charges from +1 to −1 were calculated, in a supercell of 80 atoms whose images lie 10.1 Å apart. There, at one mean-value k-point, away from Γ, VASP relaxed seven defect structures with PBEsol, and then, with r²SCAN, the best at each charge that the defect held. A relaxation stops, often at its first step in the second functional, once it is predicted to gain under 4 meV more in the first or 8 meV in the second, and that gain is counted. One that runs out of steps may have up to 50 meV left. The size correction (after Kumagai and Oba) uses a static permittivity of 5.0 to 6.6 by axis.", "The remaining notes are on the crystal's structure and ground state.", "The gap in r²SCAN is typically 20 to 30% too narrow, by our tests."], "caution": "Some of these results are doubtful; see the notes after them.", "structure": {"cell": {"a": 8.425, "b": 8.345, "c": 5.622}, "sites": [["Li", "4a", 0.1989, 0.0825, 0], ["H", "4a", 0.01, 0.1793, 0.4846], ["H", "4a", 0.0926, 0.6471, 0.923], ["H", "4a", 0.1003, 0.3388, 0.3594], ["S", "4a", 0.1891, 0.9361, 0.5024], ["O", "4a", 0.0133, 0.2995, 0.4678], ["O", "4a", 0.0221, 0.9887, 0.5301], ["O", "4a", 0.1984, 0.7753, 0.4032], ["O", "4a", 0.2319, 0.554, 0.8396], ["O", "4a", 0.2322, 0.4427, 0.2392]], "relaxed_in": "r²SCAN", "starting_structure": "a calculated one from the Materials Cloud three-dimensional crystals database, as copied in the data set Massive Atomic Diversity"}, "values": {"stable_charges": null, "transition_levels": null, "formation_energy_with_fermi_level_at_valence_band_top_eV": null, "formation_energy_with_fermi_level_in_mid_gap_eV": null}, "ground_state": {"method": "r²SCAN", "program": "our DFT code", "energy_above_hull_meV_per_atom": 10, "magnetic_order": "none"}, "notes_on_the_results": {"notes": ["The band edges are HSE06's, by our DFT code, 7.7 eV apart. Aligned by the mean electrostatic potential, HSE06's valence-band top lies 0.85 eV below r²SCAN's, and its conduction-band bottom 0.37 eV above r²SCAN's, whose gap is 6.46 eV with the supercell's settings. Unless it is said below, a deep level stays put while those edges move, so its depth changes by that edge's shift.", "The defect's levels aren't settled, since at a charge of +1 the whole cell rearranged. Started from the same rearrangement, the perfect supercell gains nothing that matters in PBEsol, so the rearrangement is the defect's own, and reaches too far for this cell.", "The study goes on without counting those runs of the defect, so none of the numbers below is settled. As the Fermi level rises through the gap, the defect's charge goes from 0 to −1. (0/−1) lies 2.40 eV above the valence-band top and 5.29 eV below the conduction-band bottom: its hole traps itself on a pair of O that were 2.41 Å apart. That comes from the closed shell's own orbital, counted from the band edge, which avoids the self-interaction that spreads such a carrier. This level moves with that edge, so HSE06's shift is no part of its depth.", "At a charge of −1, its 4 nearest O (at first 1.91 to 2.01 Å away) move about 0.15 Å outwards. At a charge of 0 the defect has the trapped hole. It is shared by two O, which close from 2.41 to 2.19 Å and hold 56% and 38% of its orbital. Farther out, three H at 1.47 to 4.89 Å move most, by 0.24 to 0.30 Å outwards.", "Formation energy, not settled: −0.37 eV with the Fermi level in mid-gap (1.08 eV at the valence-band top and −4.21 eV at the conduction-band bottom), under the conditions of growth that favour the defect most, with a chemical potential, counted from the element at 0 K, of −3.91 eV for Li, in equilibrium with O₂ gas at 1000 K and 1 bar, solid (H₅O₂)₂(SO₄) from the Materials Project, solid (H₃O)HSO₄ from the Materials Project and solid Li₂SO₄ from the Materials Project. Under the conditions that favour it least, it costs 0.34 eV more. Where the energy is below zero, the defect would form until it had moved the Fermi level. These energies put the crystal 10 meV per atom above its competing phases of other formulas, which is within the functional's error, so it is taken as level with them, which narrows the chemical potentials' range or fixes them.", "At a charge of 0 the defect can capture an electron from the conduction-band bottom, which frees 5.29 eV. Its luminescence isn't settled, since its levels aren't, so these numbers are only for information. The atoms then move, by 2.5 amu^½ Å in mass-weighted distance, and give 1.77 eV to phonons, so the emission peaks at 3.52 eV. Of that relaxation, 0.55 eV is the correction for the cell's size, mostly for the ions' polarisation beyond it. The motion and its forces are only those within the cell. By the forces that set off that motion, the phonons' mean energy is 112 meV, and so the Huang–Rhys factor is 16. That makes the band 1.05 eV wide at half its height in the cold, and 1.06 eV at 300 K. The two states' parabolas cross 1.7 eV up, which is the classical barrier to capture without light. Any error in HSE06's gap passes into these energies.", "At a charge of +1 at least one starting structure didn't settle, or rearranged the whole cell, and is left out.", "These further numbers aren't settled. A state at a charge of +1 isn't counted, since the whole cell rearranged. If it is counted, then by r²SCAN's own states, at +1, 0 and −1, without the trapped one, (+1/−1) lies 1.01 eV above the valence-band top."], "on_the_method": {"known_error": "This sort of defect wasn't checked systematically, but donors' levels deeper than 0.1 eV were 0.4 eV from measured ones on average, and anion vacancies' 0.6 eV; formation energies were 0.5 eV off for Schottky and Frenkel pairs, nearly all in halides, and a like calculation of neutral oxygen vacancies was 0.8 eV off."}}, "run_times": {"this_property": ["Our DFT code, r²SCAN single point, 2 runs (40 atoms): 11 s (24 k-points) and 45 s (120 k-points) on 4 vCPUs (Intel Xeon 6975P-C).", "Our DFT code, HSE06 single point (40 atoms, 16 k-points): 60 s on 16 vCPUs (AMD EPYC).", "Our DFT code, r²SCAN single point with band energies (40 atoms, 54 k-points, bands at 4 k-points): 14 s on 16 vCPUs (AMD EPYC).", "Our DFT code, r²SCAN DFPT Γ-point phonons, permittivity and Born charges with their ground state (40 atoms, 24 k-points, further k-points of its own for the field's response): 3.0 min on 4 vCPUs (AMD EPYC 9R45).", "pydefect, finite-size charge corrections, 17 runs: 2 to 3 s each on 4 vCPUs, summing to 40 s.", "Its runs, timed or not, include those on the perfect crystal, and any on an element, but not those behind its hull of competing phases."]}}